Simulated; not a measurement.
{"formula": "Li5Co2MnO8", "space_group": "P1", "property": "electric field gradients and quadrupole couplings", "method": {"name": "r²SCAN+U (U = 2.3 eV on Co and 1.7 eV on Mn)", "program": "dft", "known_error": "In our tests on 74 crystals, none a known magnet or with a U, 83 quadrupole couplings lay typically 10% from the measured ones, but small ones can be far off, and in four salts with nearly degenerate d orbitals Fe's Mössbauer splittings were mostly 1.6 to 3 times too large."}, "notes": ["The gradients are for atoms at rest. Vzz is the tensor's principal value of largest size. A coupling is the size of eQVzz/h, for the isotope's tabulated quadrupole moment Q (Stone, IAEA, INDC(NDS)-0833, 2021). A site's number counts its element's sites in the structure's order.", "The gradients are those of the magnetic state, whose order, uneven filling of the orbitals or slight distortion can give a site a gradient or an asymmetry that the structure's symmetry forbids. Where it makes a site's atoms differ, the largest is given. An NQR line leaves out the hyperfine field of that order, which would split it.", "The remaining notes are on the crystal's structure and ground state.", "In our tests on oxides, the gap in r²SCAN with a U missed measured ones by 0.5 eV on average, and was about as often too wide as too narrow.", "r²SCAN+U can choose the wrong magnetic order, or give one to a crystal that really has none."], "caution": "Some of these results are doubtful; see the notes after them.", "structure": {"cell": {"a": 4.876, "b": 4.956, "c": 5.63, "alpha": 73.25, "beta": 89.95, "gamma": 80.88}, "sites": [["Li", "1a", 0, 0, 0], ["Li", "1a", 0.0041, -0.0011, 0.5065], ["Li", "1a", 0.5185, 0.9973, 0.744], ["Li", "1a", 0.5196, 0.9854, 0.2629], ["Li", "1a", 0.7606, 0.4951, 0.625], ["Co", "1a", 0.2601, 0.4943, 0.3794], ["Co", "1a", 0.7601, 0.495, 0.1319], ["Mn", "1a", 0.2605, 0.4956, 0.871], ["O", "1a", 0.1257, 0.2748, 0.183], ["O", "1a", 0.1557, 0.2656, 0.6911], ["O", "1a", 0.3643, 0.7252, 0.5731], ["O", "1a", 0.3949, 0.7147, 0.0731], ["O", "1a", 0.6211, 0.2756, 0.9502], ["O", "1a", 0.6263, 0.2722, 0.4177], ["O", "1a", 0.8958, 0.714, 0.3056], ["O", "1a", 0.8975, 0.7179, 0.8384]], "relaxed_in": "r²SCAN+U (U = 2.3 eV on Co and 1.7 eV on Mn)", "starting_structure": "a calculated one from the Alexandria database"}, "values": {"sites": {"Li1": {"Vzz_1e21_V_per_m2": 0.092, "asymmetry": 0.68, "isotope": "7Li", "quadrupole_coupling_size_MHz": 0.089, "highest_NQR_line_MHz": 0.048}, "Li2": {"Vzz_1e21_V_per_m2": -0.118, "asymmetry": 0.05, "isotope": "7Li", "quadrupole_coupling_size_MHz": 0.114, "highest_NQR_line_MHz": 0.057}, "Li3": {"Vzz_1e21_V_per_m2": -0.099, "asymmetry": 0.2, "isotope": "7Li", "quadrupole_coupling_size_MHz": 0.096, "highest_NQR_line_MHz": 0.048}, "Li4": {"Vzz_1e21_V_per_m2": 0.071, "asymmetry": 0.28, "isotope": "7Li", "quadrupole_coupling_size_MHz": 0.069, "highest_NQR_line_MHz": 0.035}, "Li5": {"Vzz_1e21_V_per_m2": 0.031, "asymmetry": 0.5, "isotope": "7Li", "quadrupole_coupling_size_MHz": 0.03, "highest_NQR_line_MHz": 0.016}, "Co1": {"Vzz_1e21_V_per_m2": -2.14, "asymmetry": 0.56, "Vzz_axis": "towards a neighbouring O", "isotope": "59Co", "quadrupole_coupling_size_MHz": 21.7, "highest_NQR_line_MHz": 4.5}, "Co2": {"Vzz_1e21_V_per_m2": -13.8, "asymmetry": 0.06, "Vzz_axis": "towards a neighbouring O", "isotope": "59Co", "quadrupole_coupling_size_MHz": 140, "highest_NQR_line_MHz": 30.1}, "Mn": {"Vzz_1e21_V_per_m2": 1.75, "asymmetry": 0.81, "isotope": "55Mn", "quadrupole_coupling_size_MHz": 13.9, "highest_NQR_line_MHz": 3.81}, "O1": {"Vzz_1e21_V_per_m2": -3.25, "asymmetry": 0.96, "isotope": "17O", "quadrupole_coupling_size_MHz": 2.01, "highest_NQR_line_MHz": 0.536}, "O2": {"Vzz_1e21_V_per_m2": -8.36, "asymmetry": 0.35, "isotope": "17O", "quadrupole_coupling_size_MHz": 5.17, "highest_NQR_line_MHz": 1.52}, "O3": {"Vzz_1e21_V_per_m2": -8.33, "asymmetry": 0.33, "isotope": "17O", "quadrupole_coupling_size_MHz": 5.16, "highest_NQR_line_MHz": 1.52}, "O4": {"Vzz_1e21_V_per_m2": -3.35, "asymmetry": 0.95, "isotope": "17O", "quadrupole_coupling_size_MHz": 2.07, "highest_NQR_line_MHz": 0.553}, "O5": {"Vzz_1e21_V_per_m2": -7.89, "asymmetry": 0.66, "isotope": "17O", "quadrupole_coupling_size_MHz": 4.88, "highest_NQR_line_MHz": 1.37}, "O6": {"Vzz_1e21_V_per_m2": -8.9, "asymmetry": 0.81, "isotope": "17O", "quadrupole_coupling_size_MHz": 5.51, "highest_NQR_line_MHz": 1.5}, "O7": {"Vzz_1e21_V_per_m2": -8.93, "asymmetry": 0.84, "isotope": "17O", "quadrupole_coupling_size_MHz": 5.53, "highest_NQR_line_MHz": 1.5}, "O8": {"Vzz_1e21_V_per_m2": -7.96, "asymmetry": 0.66, "isotope": "17O", "quadrupole_coupling_size_MHz": 4.93, "highest_NQR_line_MHz": 1.38}}}, "ground_state": {"method": "r²SCAN+U", "program": "dft", "energy_above_hull_meV_per_atom": 10, "magnetic_order": "antiferromagnetic"}, "notes_on_the_results": {"notes": ["By Löwdin's projections, Co1's d orbitals hold 7.28 electrons, and dxy + dx²−y² − (dxz + dyz)/2 − dz² is −0.02, with z along the axis of Vzz; Co2's d orbitals hold 7.11 electrons, and dxy + dx²−y² − (dxz + dyz)/2 − dz² is −0.53, with z along the axis of Vzz. These counts move charge from anions to cations, so they compare only between sites with like neighbours, and to about 0.03 electron. A positive imbalance makes Vzz more positive, but uneven p orbitals, which aren't counted, often outweigh it.", "Where the asymmetry is near 1, Vzz's sign and axis say little.", "The remaining notes are on the crystal's structure and ground state.", "The electrons with a U may settle in several states, and this is the lowest that a search found in this cell."]}, "run_times": {"this_property": ["r²SCAN+U single point with electric field gradients (32 atoms, 168 k-points, spin-polarised): 5.2 min on 16 vCPUs (Intel Xeon).", "r²SCAN+U single point (32 atoms, 168 k-points, spin-polarised): 3.9 min on 16 vCPUs (Intel Xeon).", "Together these used 2.4 vCPU-hours."]}}